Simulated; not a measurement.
{"formula": "Ti3VGe2C2", "space_group": "P3m1", "property": "electric field gradients and quadrupole couplings", "method": {"name": "r²SCAN", "program": "dft", "known_error": "In our tests on 74 crystals, none a known magnet or with a U, 83 quadrupole couplings lay typically 10% from the measured ones, but small ones can be far off, and in four salts with nearly degenerate d orbitals Fe's Mössbauer splittings were mostly 1.6 to 3 times too large."}, "notes": ["The gradients are for atoms at rest. Vzz is the tensor's principal value of largest size. A coupling is the size of eQVzz/h, for the isotope's tabulated quadrupole moment Q (Stone, IAEA, INDC(NDS)-0833, 2021). A site's number counts its element's sites in the structure's order.", "The gradients are those of the magnetic state, whose order, uneven filling of the orbitals or slight distortion can give a site a gradient or an asymmetry that the structure's symmetry forbids. Where it makes a site's atoms differ, the largest is given. An NQR line leaves out the hyperfine field of that order, which would split it.", "The remaining notes are on the crystal's structure and ground state.", "r²SCAN can give a metal moments that are too large, or that the real one lacks, and can choose the wrong order."], "caution": "Some of these results are doubtful; see the notes after them.", "values": {"sites": {"Ti1": {"Vzz_1e21_V_per_m2": 1.31, "asymmetry": 0.0, "isotope": "49Ti", "quadrupole_coupling_size_MHz": 7.82, "highest_NQR_line_MHz": 1.68}, "Ti2": {"Vzz_1e21_V_per_m2": 1.18, "asymmetry": 0.0, "isotope": "49Ti", "quadrupole_coupling_size_MHz": 7.07, "highest_NQR_line_MHz": 1.52}, "Ti3": {"Vzz_1e21_V_per_m2": 1.48, "asymmetry": 0.0, "isotope": "49Ti", "quadrupole_coupling_size_MHz": 8.83, "highest_NQR_line_MHz": 1.89}, "V": {"Vzz_1e21_V_per_m2": -0.37, "asymmetry": 0.0, "Vzz_axis": "along c", "isotope": "51V", "quadrupole_coupling_size_MHz": 0.471, "highest_NQR_line_MHz": 0.101}, "Ge1": {"Vzz_1e21_V_per_m2": -20.0, "asymmetry": 0.0, "isotope": "73Ge", "quadrupole_coupling_size_MHz": 95.0, "highest_NQR_line_MHz": 15.8}, "Ge2": {"Vzz_1e21_V_per_m2": -21.0, "asymmetry": 0.0, "isotope": "73Ge", "quadrupole_coupling_size_MHz": 99.4, "highest_NQR_line_MHz": 16.6}, "C1": {"Vzz_1e21_V_per_m2": 0.17, "asymmetry": 0.0}, "C2": {"Vzz_1e21_V_per_m2": 0.03}}}, "structure": {"cell": {"a": 3.059, "c": 12.721}, "sites": [["Ti", "1a", 0, 0, 0], ["Ti", "1a", 0, 0, 0.3269], ["Ti", "1b", "1/3", "2/3", 0.5097], ["V", "1b", "1/3", "2/3", 0.8254], ["Ge", "1a", 0, 0, 0.6724], ["Ge", "1b", "1/3", "2/3", 0.1636], ["C", "1c", "2/3", "1/3", 0.418], ["C", "1c", "2/3", "1/3", 0.9088]], "relaxed_in": "r²SCAN", "starting_structure": "a calculated one from the Open Quantum Materials Database"}, "ground_state": {"method": "r²SCAN", "program": "dft", "energy_above_hull_meV_per_atom": 11, "magnetic_order": "ferromagnetic", "kind_of_order_is_decided_in_this_method": false}, "notes_on_the_results": {"notes": ["By Löwdin's projections, V's d orbitals hold 3.88 electrons, and dxy + dx²−y² − (dxz + dyz)/2 − dz² is −0.06, with z along the axis of Vzz. These counts move charge from anions to cations, so they compare only between sites with like neighbours, and to about 0.03 electron. A positive imbalance makes Vzz more positive, but uneven p orbitals, which aren't counted, often outweigh it.", "At Ti1, Ti2, Ti3, Ge1, Ge2, C1 and C2, a coarser mesh of k-points may change the gradient by up to a quarter, or by 0.04 × 10²¹ V/m² where it is small.", "At C2 the asymmetry comes out as 0.00. Only Vzz is given as a value, and it shows only that the gradient is near zero, since in a metal so small a one may be mostly the k-mesh's noise.", "The remaining notes are on the crystal's structure and ground state.", "The magnetic order is undecided, since the lowest states are too close to rank with confidence."]}, "run_times": {"this_property": ["r²SCAN single point with electric field gradients, 2 runs (8 atoms, spin-polarised): 62 s (1,764 k-points) and 87 s (4,500 k-points) on 16 vCPUs (AMD EPYC).", "r²SCAN single point (8 atoms, 1,024 k-points, spin-polarised): 30 s on 16 vCPUs (AMD EPYC).", "Together these used 48 vCPU-minutes."]}}